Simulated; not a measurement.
{"formula": "Ti5In2Si2", "space_group": "Cmce", "property": "relaxed structure and formation energy", "method": {"name": "r²SCAN", "program": "dft", "known_error": "On alloys and other crystals with few anions or none in our tests, it missed measured formation enthalpies by 0.05 eV per atom and volumes by 1.5% on average. Its competing phases and elements may have used any of our builds. Put on one zero, their energies agreed within 0.13 meV per atom in nine of ten, but about one magnetic run in fifty ended in another state."}, "notes": ["A learned potential took the relaxation's first steps, and DFT finished it. No distortion of lower symmetry was looked for, except any that an order of spins or orbitals brings, so the crystal may be unstable against one.", "The hull is built from a list of measured and predicted phases of these elements, in the same method. Most of those were relaxed by a learned potential and then loosely by DFT, which in a few left the potential's cell as it was.", "In our tests the cohesive energies of 22 transition metals missed by 0.4 eV per atom on average, and a compound carries its elements' errors in proportion.", "The states at the Fermi level are averaged over about 0.1 eV.", "A label such as Ti1 counts that element's sites, in the structure's order.", "Our list of phases has no other structure of this formula, so none was compared."], "values": {"formation_energy_eV_per_atom": -0.486, "energy_above_hull_meV_per_atom": 96, "cohesive_energy_eV_per_atom": 4.66, "band_gap_eV": 0.0, "states_at_fermi_level_per_eV_per_atom": 0.75, "unenhanced_sommerfeld_coefficient_mJ_per_K2_per_mol_of_atoms": 1.77, "density_g_per_cm3": 5.54, "volume_Å3_per_atom": 17.48, "magnetic_order": "none", "dimensions_of_bonding": 3, "is_polar": false, "nearest_neighbours_Å": {"Si–Si": 2.38, "Ti–Si": 2.47, "Ti–In": 2.82}, "neighbours": {"Ti1": "4 Si (2 at 2.65 and 2 at 2.68 Å), 8 Ti (4 at 2.95 and 4 at 2.96 Å) and 2 In at 3.07 Å", "Ti2": "3 Si (1 at 2.47, 1 at 2.61 and 1 at 2.63 Å), 3 In (1 at 2.82 and 2 at 2.88 Å) and 8 Ti at 2.95 to 3.52 Å", "In": "7 Ti (2 at 2.82, 4 at 2.88 and 1 at 3.07 Å) and 4 In (2 at 3.44 and 2 at 3.48 Å)", "Si": "1 Si at 2.38 Å and 8 Ti at 2.47 to 2.68 Å"}, "lowest_mixture_of_other_formulas": [{"formula": "Ti5Si3", "space_group": "P6_3/mcm", "share_of_atoms": 0.593, "formation_energy_eV_per_atom": -0.802, "structure_is_from": "the Materials Project"}, {"formula": "TiIn", "space_group": "P4/mmm", "share_of_atoms": 0.321, "formation_energy_eV_per_atom": -0.263, "structure_is_from": "the Materials Project"}, {"formula": "Ti2In5", "space_group": "P4/mbm", "share_of_atoms": 0.086, "formation_energy_eV_per_atom": -0.251, "structure_is_from": "the Materials Project"}], "energy_above_that_mixture_meV_per_atom": 96}, "structure": {"cell": {"a": 13.874, "b": 6.772, "c": 6.698}, "sites": [["Ti", "4a", 0, 0, 0], ["Ti", "16g", 0.1158, 0.1779, 0.323], ["In", "8d", 0.2215, 0, 0], ["Si", "8f", 0, 0.1245, 0.6253]], "relaxed_in": "r²SCAN", "before_relaxation": {"source": "a calculated one from the Alexandria database", "space_group": "Cmce", "cell": {"a": 13.997, "b": 6.772, "c": 6.706}, "sites": [["Ti", "4a", 0, 0, 0], ["Ti", "16g", 0.1153, 0.1787, 0.3224], ["In", "8d", 0.2225, 0, 0], ["Si", "8f", 0, 0.1241, 0.6252]]}}, "notes_on_the_results": {"notes": ["The formation energy is relative to ω-Ti (lower in r²SCAN than its usual form), tetragonal In and diamond Si.", "No lower state came from starting with parallel or opposed spins."]}, "run_times": {"relaxation_and_ground_state": ["The learned potential PET-MAD, first guess at the structure, which DFT may not use (18 atoms): 20 s on 4 vCPUs (AMD EPYC).", "r²SCAN single point, 2 runs (18 atoms): 28 s (120 k-points, light settings) and 40 s (36 k-points, spin-polarised) on 4 vCPUs (Intel Xeon).", "r²SCAN single point, 9 runs (18 atoms): from 11 s to 25 s (both of those: 120 k-points, spin-polarised, light settings) on 16 vCPUs (Intel Xeon), summing to 2.8 min.", "r²SCAN relaxation (18 atoms, 128 k-points, 5 steps): 16 s on 16 vCPUs (Intel Xeon).", "r²SCAN single point with band energies (18 atoms, 128 k-points, bands at 147 k-points): 26 s on 16 vCPUs (Intel Xeon).", "Together these used 62 vCPU-minutes."]}}